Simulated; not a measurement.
{"formula": "Pd5Zn3", "space_group": "Pbam", "property": "optical response and colour of a metal", "method": {"name": "r²SCAN", "program": "dft", "known_error": "In our tests on 21 metals, its reflectance near 633 nm missed the measured one by 4 percentage points in the median, but by 19 to 28 in copper, TiN and AuAl₂, and in an earlier test by 38 in VN."}, "notes": ["The spectrum is that of independent particles, without local fields or spin–orbit coupling. The free electrons' damping isn't calculated, but taken as 0.1 eV. The transitions between bands are smeared by 0.1 eV, and their lifetimes, which would smooth peaks and dips, are left out.", "A reflectance is a flat surface's at normal incidence, and the colour is that of its mirror reflection in daylight. They and ε are means over polarisations. The film is free-standing and has that mean ε, and the sunlight is AM1.5G. The sphere is far smaller than the wavelength, and a value for a range is a mean over photon energy.", "The lowest plasmon is taken as the first energy at which ε₁ rises through zero with an ε₂ under 2, or under 5 if that zero is sharp."], "structure": {"cell": {"a": 5.323, "b": 10.275, "c": 4.166}, "sites": [["Pd", "2a", 0, 0, 0], ["Pd", "4g", 0.1278, 0.2649, 0], ["Pd", "4h", 0.1705, 0.6123, 0.5], ["Zn", "2c", 0, 0.5, 0], ["Zn", "4h", 0.1571, 0.8666, 0.5]], "relaxed_in": "r²SCAN", "starting_structure": "a guess, made by putting other elements into another crystal's structure, and relaxing or resizing it with learned potentials"}, "values": {"unscreened_plasma_energy_of_free_electrons_eV": 3.92, "least_unscreened_plasma_energy_over_polarisations_eV": 3.29, "polarisation_of_plasmon_and_onset": "along c", "lowest_plasmon_eV": null, "interband_onset_eV": null, "reflectance_percent": {"450 nm": 57, "550 nm": 60, "633 nm": 63, "650 nm": 64}, "permittivity_at_633_nm": {"ε1": -8.7, "ε2": 18}, "interband_ε2": {"0.5 eV": 83, "0.75 eV": 53, "1 eV": 49, "1.25 eV": 46, "1.5 eV": 33, "2 eV": 18, "3 eV": 9.9, "5 eV": 4.8}, "plasmonic_quality_−ε1/ε2_at_633_nm": 0.48, "colour_CIELAB": {"L*": 82, "a*": 1, "b*": 3, "C*": 3}, "sunlight_absorbed_by_an_opaque_piece_percent": 35, "daylight_through_a_10_nm_film_percent": 25, "width_of_hyperbolic_range_eV": 0.0, "absorption_of_a_small_sphere_in_water_um2_per_um3": {"400 to 700 nm": 19, "700 to 1350 nm": 3.7}, "mean_interband_ε2_from_800_to_2500_nm": 50}, "ground_state": {"method": "r²SCAN", "program": "dft", "energy_above_hull_meV_per_atom": 0, "magnetic_order": "none"}, "notes_on_the_results": {"notes": ["The free electrons' plasma energy is 3.92 eV (4.1 along a, 3.3 along b and 4.3 along c). The plasmon is given for light polarised along c, where the crystal conducts best. That polarisation's ε₁ first rises through zero at 0.92 eV, but with an ε₂ of 37 that is too damped to count as a plasmon. That polarisation has no plasmon up to 24 eV.", "For light polarised along c, the ε₂ of the transitions between bands is already over 1 at 0.3 eV, the lowest energy that is looked at, so no onset is given.", "At 633 nm, depending on the polarisation, it reflects 63% along a, 65% along b and 61% along c, a contrast of 4 points.", "The absorption of a small sphere of it in water has no strong, clear peak between 0.5 and 5 eV, but rises to 89 μm² per μm³ by 5 eV. The sphere's plasmon needs ε₁ near −3.5 and a small ε₂.", "From 5.33 eV to 6.13 eV, ε₁ is negative for one polarisation and positive for another, and that is the widest of several such stretches. But to count as hyperbolic it has to be larger in size than ε₂ in both, and no such range is 0.05 eV wide. Within that stretch it comes nearest at 5.47 eV, where ε is 0.23 + 4.5i along a, −0.22 + 4.3i along b and −0.13 + 4.5i along c."]}, "run_times": {"this_property": ["r²SCAN single point with independent-particle optics (16 atoms, 252 k-points, 126-point k-mesh for the optics, 249 bands, k·p interpolation between the k-points): 2.9 min on 4 vCPUs (AMD EPYC)."]}}